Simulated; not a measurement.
{"formula": "BaMo2O2(P2O7)2", "space_group": "P2_1/c", "property": "magnetic ordering temperature, exchange couplings and magnons", "method": {"name": "r²SCAN+U (U = 2.7 eV on Mo) fit to collinear orders' energies, with a classical Monte Carlo", "program": "The DFT code and UppASD 6.0.2", "known_error": "On oxides and fluorides with a U it was mostly too low, and came within a quarter of the measured ordering temperature for 7 of 9 in our first test but only 1 of 11 in a second, where it gave 0.1 to 2 times the measured one, and it was far too high for a ferromagnetic iodide."}, "notes": ["These values belong to the calculated collinear order, which may well not be the real one, and another order would have others.", "The couplings are from the energies of collinear orders, with the relaxed crystal held. 14 runs were made, in cells of up to 92 atoms. The k-meshes have 8 to 18 points.", "The Curie–Weiss temperature is much rougher than an ordering temperature, and can have the wrong sign where couplings compete.", "A coupling's neighbours are the number of such pairs that an atom of its first site has, on average.", "With the same couplings, quantum spins S would have mean-field and Curie–Weiss temperatures (S + 1)/S times as large as these classical ones.", "With a U the couplings and magnons may still be too strong. Classical spins order too low, which can hide that in the temperature.", "The remaining notes are on the crystal's structure and ground state.", "A real form can lie above another if it is made at high pressure or temperature. DFT can also misrank two forms, as r²SCAN puts rutile above anatase, and hcp Co above bcc.", "The gap in r²SCAN+U may be too narrow, but a U on Mo or W can also open a gap in a crystal that is really a metal.", "r²SCAN+U can choose the wrong magnetic order, or give one to a crystal that really has none.", "A U can give moments to a compound with one d electron that really has none, as it does the metal SrVO₃, and VO₂, whose ions really pair."], "caution": "Some of these results are doubtful; see the notes after them.", "structure": {"cell": {"a": 6.482, "b": 12.419, "c": 9.184, "beta": 123.85}, "sites": [["Ba", "2a", 0, 0, 0], ["Mo", "4e", 0.4601, 0.1895, 0.6601], ["P", "4e", 0.1238, 0.6931, 0.9338], ["P", "4e", 0.3447, 0.5556, 0.2499], ["O", "4e", 0.1547, 0.211, 0.6627], ["O", "4e", 0.1802, 0.5297, 0.3086], ["O", "4e", 0.1824, 0.5863, 0.0459], ["O", "4e", 0.1884, 0.6719, 0.8001], ["O", "4e", 0.2753, 0.7165, 0.5594], ["O", "4e", 0.326, 0.1542, 0.4516], ["O", "4e", 0.4664, 0.1474, 0.1517], ["O", "4e", 0.4938, 0.5387, 0.7419]], "relaxed_in": "r²SCAN+U (U = 2.7 eV on Mo)", "starting_structure": "a measured one from the Crystallography Open Database"}, "values": {"neel_temperature_K": 0.9, "mean_field_temperature_K": 2.6, "curie_weiss_temperature_K": -1.6, "model_keeps_the_order": true, "magnon_bandwidth_meV": 1.6, "fastest_magnon_speed_km_per_s": 1.0, "mean_spins_with_what_they_induce_μB": {"Mo": 1.0}, "chief_couplings": [{"pair": "Mo–Mo", "distance_Å": 4.83, "neighbours": 2, "spins": "parallel", "J_meV": 0.06}, {"pair": "Mo–Mo", "distance_Å": 6.37, "neighbours": 2, "spins": "opposed", "J_meV": -0.28}]}, "ground_state": {"method": "r²SCAN+U", "program": "dft", "energy_above_hull_meV_per_atom": 6, "magnetic_order": "antiferromagnetic", "kind_of_order_is_decided_in_this_method": false}, "notes_on_the_results": {"notes": ["They are fitted to E = −Σ J e·e over pairs of unit vectors, so a positive J favours parallel spins. There are 7 couplings, out to 7.6 Å, which take in those of longer bonds. Of the couplings, 5 are too small to tell from none, and taken as none. The fit misses the energies by 0.02 meV per spin, where those energies span 0.69 meV per spin.", "All of one atom's couplings add up to: Mo +0.68 meV. In such a sum each counts as positive where it favours this order. In the model, parallel spins lie 0.55 meV per spin above this order, with the structure held.", "In the model this order is stable against every small turn, so no spiral, canting or other order lies lower.", "In one direction its order has next to no stiffness, since its layers or chains are hardly coupled or since couplings cancel, and a lone layer or chain of such spins never quite orders. So the Monte Carlo's figure is only an estimate: the temperature at which the order spreads across the finite sample that was simulated, or across one of its layers. Whether and where the real crystal orders would depend on its anisotropy and on quantum fluctuations, which are left out.", "The magnons are from linear spin-wave theory without anisotropy. The long waves' speed in the slowest direction couldn't be settled.", "The remaining notes are on the crystal's structure and ground state.", "The crystal lies 6 meV per atom above another structure of this formula, one from the Materials Project in space group P2_1/c too but with its atoms arranged differently.", "The magnetic order is undecided, since the lowest states are too close to rank with confidence.", "The gap depends on the order: in r²SCAN+U and on the same k-points, another state, with a net moment of 1.0 μB per formula unit, has a gap that is 0.06 eV narrower."]}, "run_times": {"this_property": ["r²SCAN+U single point, 14 runs (spin-polarised): from 20 s (46 atoms, 18 k-points) to 45 s (92 atoms, 12 k-points) on 16 vCPUs (AMD EPYC), summing to 8.4 min.", "UppASD, classical Heisenberg Monte Carlo temperature scan with the model's ground state and spin waves (4 spins and 8 couplings per cell, supercells of some thousands of spins): 29 s on 16 vCPUs (AMD EPYC).", "Together these used 2.4 vCPU-hours."]}}